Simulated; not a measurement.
{"formula": "La2Rh2PdSi3", "space_group": "Amm2", "property": "relaxed structure and formation energy", "method": {"name": "r²SCAN", "program": "dft", "known_error": "On alloys and other crystals with few anions or none in our tests, it missed measured formation enthalpies by 0.05 eV per atom and volumes by 1.5% on average. Its competing phases and elements may have used any of our builds. Put on one zero, their energies agreed within 0.13 meV per atom in nine of ten, but about one magnetic run in fifty ended in another state."}, "notes": ["A learned potential took the relaxation's first steps, and DFT finished it. No distortion of lower symmetry was looked for, except any that an order of spins or orbitals brings, so the crystal may be unstable against one.", "The hull is built from a list of measured and predicted phases of these elements, in the same method. Most of those were relaxed by a learned potential and then loosely by DFT, which in a few left the potential's cell as it was.", "In our tests the cohesive energies of 22 transition metals missed by 0.4 eV per atom on average, and a compound carries its elements' errors in proportion.", "The states at the Fermi level are averaged over about 0.1 eV.", "A label such as La1 counts that element's sites, in the structure's order.", "The formation energy is relative to double hcp La, fcc Rh, fcc Pd (ferromagnetic in r²SCAN, unlike the real metal; the moments lower that metal by about 10 meV per Pd atom) and diamond Si.", "Our list of phases has no other structure of this formula, so none was compared."], "values": {"formation_energy_eV_per_atom": -1.098, "energy_above_hull_meV_per_atom": 0, "cohesive_energy_eV_per_atom": 5.7, "band_gap_eV": 0.0, "states_at_fermi_level_per_eV_per_atom": 0.43, "unenhanced_sommerfeld_coefficient_mJ_per_K2_per_mol_of_atoms": 1.0, "density_g_per_cm3": 7.32, "volume_Å3_per_atom": 19.12, "magnetic_order": "none", "dimensions_of_bonding": 3, "is_polar": true, "nearest_neighbours_Å": {"Rh–Si": 2.42, "Si–Si": 2.45, "Pd–Si": 2.49, "La–Pd": 3.16, "La–Si": 3.17}, "neighbours": {"La1": "8 Si (4 at 3.17 and 4 at 3.24 Å), 2 Pd at 3.25 Å and 4 Rh at 3.30 Å [1 more Si at 3.78 Å]", "La2": "4 Pd at 3.16 Å, 6 Si (2 at 3.24 and 4 at 3.25 Å) and 4 Rh at 3.33 Å [1 more Si at 3.82 Å]", "Rh1 and Rh2": "4 Si at 2.42 to 2.43 Å, 4 Rh at 2.96 Å and 4 La at 3.30 to 3.33 Å", "Pd": "3 Si at 2.49 Å and 6 La (4 at 3.16 and 2 at 3.25 Å)", "Si1": "4 Rh at 2.42 Å, 1 Pd at 2.49 Å and 4 La at 3.25 Å [1 more La at 3.78 Å]", "Si2": "4 Rh at 2.43 Å, 1 Si at 2.45 Å and 4 La at 3.24 Å [1 more La at 3.82 Å]", "Si3": "1 Si at 2.45 Å, 2 Pd at 2.49 Å and 6 La (4 at 3.17 and 2 at 3.24 Å)"}, "lowest_mixture_of_other_formulas": [{"formula": "LaRh2Si2", "space_group": "I4/mmm", "share_of_atoms": 0.625, "formation_energy_eV_per_atom": -1.129, "structure_is_from": "the Materials Project"}, {"formula": "LaPdSi", "space_group": "P2_1/c", "share_of_atoms": 0.375, "formation_energy_eV_per_atom": -0.994, "structure_is_from": "the Materials Project"}], "energy_above_that_mixture_meV_per_atom": -19}, "structure": {"cell": {"a": 4.178, "b": 4.18, "c": 17.513}, "sites": [["La", "2a", 0, 0, 0], ["La", "2b", 0.5, 0, 0.2065], ["Rh", "2a", 0, 0, 0.3544], ["Rh", "2b", 0.5, 0, 0.8545], ["Pd", "2a", 0, 0, 0.6421], ["Si", "2a", 0, 0, 0.7843], ["Si", "2b", 0.5, 0, 0.4248], ["Si", "2b", 0.5, 0, 0.5648]], "relaxed_in": "r²SCAN", "before_relaxation": {"source": "a guess, made by putting other elements into another crystal's structure, and relaxing or resizing it with learned potentials", "space_group": "Amm2", "cell": {"a": 4.193, "b": 4.136, "c": 17.597}, "sites": [["La", "2a", 0, 0, 0], ["La", "2b", 0.5, 0, 0.206], ["Rh", "2a", 0, 0, 0.3546], ["Rh", "2b", 0.5, 0, 0.8535], ["Pd", "2a", 0, 0, 0.6403], ["Si", "2a", 0, 0, 0.7829], ["Si", "2b", 0.5, 0, 0.4232], ["Si", "2b", 0.5, 0, 0.5654]]}}, "notes_on_the_results": {"notes": ["The relaxed crystal is itself among the listed phases, one built by analogy with a form of Nd₂Rh₂CuSi₃.", "No lower state came from starting with parallel or opposed spins."]}, "run_times": {"relaxation_and_ground_state": ["The learned potential PET-MAD, first guess at the structure, which DFT may not use (8 atoms): 13 s on 4 vCPUs (AMD EPYC).", "r²SCAN single point, 9 runs (8 atoms): from 12 s (196 k-points, light settings) to 27 s (576 k-points) on 4 vCPUs (AMD EPYC), summing to 2.8 min.", "r²SCAN single point, 4 runs (16 atoms, spin-polarised, light settings): from 13 s to 28 s (both of those: 98 k-points) on 16 vCPUs (AMD EPYC), summing to 85 s.", "r²SCAN relaxation, 2 runs (8 atoms): 14 s (270 k-points, 5 steps) and 14 s (576 k-points, 4 steps) on 16 vCPUs (AMD EPYC).", "r²SCAN single point with band energies (8 atoms, 320 k-points, bands at 254 k-points): 11 s on 16 vCPUs (AMD EPYC).", "Together these used 45 vCPU-minutes."]}}